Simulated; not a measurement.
{"step": "Al(CH3CH(CH2)CH3)Cl* → Al(CH3CH(CH2)CH3)* + Cl*", "abbreviations": {"CH3CH(CH2)CH3": "isobutyl, C4H9"}, "face": "RuAl(110)", "about": "Part of a network of reactions for the thermal atomic layer deposition of RuAl on itself. The slab was cut from the crystal at rev-vdW-DF2's lattice (a = 2.993 Å), and is 6.3 Å thick, with its lowest 50% of atoms held and Al and Ru outermost. In rev-vdW-DF2 its surface energy is 42% above that of the lowest face that was tried, (100), at chemical potentials midway between those of the film's equilibria with its two neighbouring solids. In rev-vdW-DF2's tests of this slab with Cl, CO and an adatom, a finer k-mesh than the energies' moved an energy of adsorption by up to 0.007 eV (0.4%), a wider cell (where the site was the same) by 0.01 eV (0.6%), and more held layers by 0.05 eV (2.7%), where the percentages are of those energies' mean size. The clean slab has no moment in rev-vdW-DF2, but r²SCAN+rVV10 has a magnetic state that is 1 meV an atom lower, which isn't used.", "method": "Plane-wave PAW DFT in our DFT code. rev-vdW-DF2 made the structures and vibrations, from starts that learned potentials proposed, and r²SCAN+rVV10, optB88-vdW and RPBE are single points on those structures. optB88-vdW is close kin to rev-vdW-DF2, so their agreement shows little, and RPBE has no dispersion, so it binds large fragments too weakly. A star marks what is adsorbed. Each fragment is alone in its cell on a clean face, where a film that grows is crowded and rough. Energies are electronic, with no zero-point energy unless they say so. The slab is Al32Ru32, with its lowest 32 atoms held, in a cell of 1.01 nm² by 25 Å, with a dipole correction. Its k-mesh is 2×2 shifted for structures and 3×3 for energies, which are extrapolated from a Gaussian smearing of 0.2 eV. Each energy had a search for lower electronic states. rev-vdW-DF2's also tested for a magnet, and the other methods have spin only where it found one. Wavenumbers are with the slab held still, so by the reduced mass the stretch of a bond to one of its atoms is too low, by up to about half where that atom is much the lighter. Reactants and products are each at their lowest found, and apart, from runs that aren't among those timed here. Atoms count as bonded within 1.22 times the sum of their covalent radii plus 0.1 Å, and hollows of different stacking aren't told apart.", "search": "The learned potential PET-MAD began 18 scans and 40 guesses with the bonds half made, and refined the lowest, which it also tried at 24 other places. Another learned potential climbed from 32 copies of the lowest tops. DFT tried 4 of the lowest paths, and a lower one may exist. Moves between sites and conformers are taken to be faster than the step. One calculator jumped between all these structures, which is the likely cause of any warning on its trajectory's energy.", "known_errors": ["Against 15 barriers of small molecules on Ru, Rh, Ir and NiAl, derived from measurements (three are those of functionals that match molecular beams, one of them RPBE), the mean absolute error was 0.41 eV (46% of the mean size) in rev-vdW-DF2, 0.50 (55%) in r²SCAN+rVV10, 0.35 (39%) in optB88-vdW and 0.16 (18%) in RPBE. On average rev-vdW-DF2 put the 7 from the gas 0.56 eV (77%) too low, the 5 splittings on the surface 0.29 eV (31%) too low and the 3 recombinations 0.28 eV (22%) too high. In rev-vdW-DF2, 29 differences between them of over 0.2 eV (0.87 on average) were 58% off, and 86% had the right sign. So rev-vdW-DF2 missed our pass mark (0.2 eV and 25%, with differences under 50% off and 85% right in sign). RPBE met it. Trends between faces are barely tested. No measured case had a halogen, a precursor or a large ligand, or was on Mo or a silicide.", "In all 26 whole reactions that were checked against tabulated enthalpies (of metal halides, carbonyls and RuO₄), all four methods put the way from the gaseous precursor to the film too far uphill, by a mean 1.6 to 1.9 eV a molecule (47% to 57% of the mean size). Their spread doesn't show this error, and how it's shared among the steps is unknown.", "A random 162 steps were searched again on PET-MAD alone, about three times as hard and from another seed. In rev-vdW-DF2 its top was over 0.1 eV lower (about 14% of a typical barrier) in 24, and that much higher in 11. Only 10 of the lower ones were converged saddles that lead to the products, and those were at most 0.5 eV lower.", "As a test of the program alone, VASP made r²SCAN+rVV10 single points on the same structures for 1099 steps of smaller fragments without spin. Its barriers differed from our DFT code's by a mean 0.004 eV (0.6% of their mean size), and by at most 0.03."], "outcome": "The top is a saddle that was converged on DFT's forces, with a negative curvature along its mode. DFT relaxations from its two sides gave the structures before and after it. Those could stop at 0.05 eV/Å, so either may be a shelf and no true minimum.", "top_above_the_reactants_eV": {"rev-vdW-DF2": 0.23, "r²SCAN+rVV10": 0.25, "optB88-vdW": 0.24, "RPBE": 0.04, "range": "0.21 eV, 111% of their mean size (0.02 eV without RPBE)"}, "reaction_energy_eV": {"rev-vdW-DF2": 0.06, "r²SCAN+rVV10": 0.05, "optB88-vdW": 0.11, "RPBE": -0.13, "range": "0.24 eV, of values near zero (0.06 eV without RPBE)", "signs": "differ, but only by RPBE's"}, "rates": {"about": "By transition-state theory, at kT/h over the highest in free energy of the top and the two sides, with no tunnelling, diffusion or count of equivalent paths. Where two fragments meet, a constant is per site, and is to be multiplied by both coverages. The adsorbate's atoms vibrate harmonically on a rigid slab, with imaginary modes and those under 50 cm⁻¹ raised to that, which understates the entropy of what is loosely bound.", "°C": [200, 300, 400], "forward": {"rev-vdW-DF2_zero_point_change_to_the_top_eV": 0.03, "rev-vdW-DF2_prefactor_over_the_top_at_300_°C_per_s": "5.0e+12", "log10_rate_constant_per_s": {"rev-vdW-DF2": [10.0, 10.5, 10.8], "r²SCAN+rVV10": [9.7, 10.3, 10.7], "optB88-vdW": [9.8, 10.4, 10.7], "RPBE": [12.0, 12.1, 12.2], "range": [2.3, 1.8, 1.5], "range_without_RPBE": [0.3, 0.2, 0.1]}}, "backward": {"rev-vdW-DF2_zero_point_change_to_the_top_eV": -0.01, "rev-vdW-DF2_prefactor_over_the_top_at_300_°C_per_s": "3.8e+12", "log10_rate_constant_per_s": {"rev-vdW-DF2": [10.9, 11.2, 11.4], "r²SCAN+rVV10": [10.6, 11.0, 11.2], "optB88-vdW": [11.3, 11.5, 11.7], "RPBE": [10.9, 11.2, 11.4], "range": [0.7, 0.5, 0.5], "range_without_RPBE": [0.7, 0.5, 0.5]}}}, "in_rev-vdW-DF2": {"apart": {"Al(CH3CH(CH2)CH3)Cl*": "Al to 1 Al and 2 Ru; Cl to 1 Ru", "Al(CH3CH(CH2)CH3)*": "Al to 2 Al and 2 Ru", "Cl*": "Cl to 1 Al and 2 Ru"}, "along_the_path": {"before": {"eV_against_the_top_on_the_structures_mesh": -0.08, "parting_Al1–Cl15_Å": 2.29, "bonded": "Al to 2 Al and 2 Ru; Cl to 1 Ru"}, "top": {"eV_against_the_top_on_the_structures_mesh": 0.0, "parting_Al1–Cl15_Å": 2.65, "bonded": "Al to 2 Al and 2 Ru; Cl to 1 Al and 1 Ru"}, "after": {"eV_against_the_top_on_the_structures_mesh": -0.22, "parting_Al1–Cl15_Å": 3.34, "bonded": "Al to 2 Al and 2 Ru; Cl to 1 Al and 2 Ru"}}, "at_the_top": {"bonds_to_the_slab_Å": {"Al1–Ru(s)": [2.46, 2.5], "Al1–Al(s)": [2.85, 2.96], "Cl15–Ru(s)": [2.52], "Cl15–Al(s)": [2.6]}, "own_bonds_Å": {"Al1–C2": 1.98, "C2–C5": 1.54, "C5–C7": 1.53, "C5–C11": 1.53, "Al1–Cl15": 2.65}, "bader_charge_e": 0.43, "bader_charges_e": {"Al1": 1.79, "C2": -0.67, "C5": 0.09, "C7": 0.01, "C11": 0.01, "Cl15": -0.69}, "work_function_eV": {"clean": 4.91, "with_it": 4.61}, "d_band_centre_of_the_bonded_atoms_when_clean_eV": -0.83, "largest_move_of_a_slab_atom_Å": 0.16, "wavenumbers_cm-1": "60i 24 46 57 65 98 105 168 189 219 234 241 271 341 360 483 595 632 785 895 940 946 993 999 1142 1161 1177 1282 1309 1345 1360 1382 1422 1432 1437 1449 2862 2881 2894 2910 2951 2965 2969 2999 3001", "structure_Å": "Al1 0.00 0.00 1.96; C2 -0.06 0.35 3.91; H3 0.82 -0.18 4.35; H4 -0.95 -0.19 4.28; C5 -0.08 1.81 4.37; H6 -0.11 1.81 5.48; C7 -1.34 2.54 3.89; H8 -1.39 3.56 4.29; H9 -1.36 2.61 2.79; H10 -2.25 2.00 4.20; C11 1.19 2.56 3.96; H12 1.28 2.59 2.85; H13 1.18 3.60 4.32; H14 2.09 2.07 4.35; Cl15 -0.52 -2.58 2.25; Al(s) 1.74 -1.29 -0.05; Al(s) -1.68 1.11 -0.05; Ru(s) 0.95 1.17 0.01; Ru(s) -0.95 -1.36 0.08; Al(s) 0.08 -3.79 0.03"}}, "run_times": ["a search for a fragment's poses with the learned potential PET-MAD (79 atoms): 514 s on 16 vCPUs (AMD EPYC).", "a search for a step's saddles with the learned potential PET-MAD (79 atoms): 489 s on 16 vCPUs (AMD EPYC).", "rev-vdW-DF2 search for a saddle and its ends in our DFT code, with the learned potential PET-MAD choosing the steps, 2 runs (79 atoms): 492 to 579 s each on 16 vCPUs (Intel Xeon).", "rev-vdW-DF2 relaxation of a slab in our DFT code (64 atoms): 22 s on 16 vCPUs (AMD EPYC).", "rev-vdW-DF2 single point on a slab in our DFT code, with a search for lower electronic states, 3 runs (64 to 79 atoms): 15 to 615 s each on 16 vCPUs (AMD EPYC, Intel Xeon).", "r²SCAN+rVV10 single point on a slab in our DFT code, with a search for lower electronic states, 2 runs (64 to 79 atoms): 202 to 298 s each on 16 vCPUs (Intel Xeon).", "optB88-vdW single point on a slab in our DFT code, with a search for lower electronic states, 2 runs (64 to 79 atoms): 29 to 49 s each on 16 vCPUs (AMD EPYC).", "RPBE single point on a slab in our DFT code, with a search for lower electronic states, 2 runs (64 to 79 atoms): 24 to 35 s each on 16 vCPUs (AMD EPYC, Intel Xeon).", "searches for saddles and their ends with a learned potential, and not DFT (79 atoms): 9 s on one shared H100.", "rev-vdW-DF2 force constants of an adsorbate by finite differences in our DFT code, 3 runs (79 atoms): 297 to 360 s each on 16 vCPUs (AMD EPYC)."]}